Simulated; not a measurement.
{"formula": "Sr2(CN2)I2", "space_group": "C2/m", "property": "refractive index and optical absorption", "method": {"name": "r²SCAN+rVV10 by independent particles, moved to HSE06's gap, without excitons, local fields, phonons or spin–orbit coupling", "program": "dft", "known_error": "In our tests on 54 crystals with direct gaps over 1.2 eV, it missed the refractive index measured below the gap by 3% on average, while Abbe numbers were about a quarter too high, and absorption near the edge was often only half the measured."}, "notes": ["Local fields would lower the index and the absorption most for light polarised perpendicular to its layers. In our tests on four layered semiconductors, that index less the one within the layers was 0.2 to 0.6 too high, so a large birefringence may be half the real one, and a small one many times too small or of the wrong sign. If p, d or f levels of I form a band edge, spin–orbit coupling mixes them, which can brighten a weak or forbidden transition, though not one that parity forbids, and can shrink the spread between polarisations.", "The onsets rest on HSE06's gap, which is too narrow in such halides, and leave out excitons, which lower a real edge and so take back part of that error. In our tests on five, that gap lay from 1.5 eV under the measured edge of absorption to 0.3 above it.", "Coordinates of k are in the reciprocal axes of the conventional cell.", "The remaining notes are on the crystal's structure and ground state.", "The gap in r²SCAN+rVV10 is typically 20 to 30% too narrow, by our tests.", "With spin–orbit coupling a gap in r²SCAN+rVV10 is usually too narrow, so it needn't be nearer the real one than the gap without."], "caution": "Some of these results are doubtful; see the notes after them.", "structure": {"cell": {"a": 9.897, "b": 4.367, "c": 8.925, "beta": 95.8}, "sites": [["Sr", "4i", 0.3166, 0, 0.1774], ["C", "2a", 0, 0, 0], ["N", "4i", 0.1164, 0, 0.9626], ["I", "4i", 0.3705, 0, 0.6606]], "relaxed_in": "r²SCAN+rVV10", "starting_structure": "a calculated one from the Open Quantum Materials Database"}, "values": {"refractive_index_at_long_wavelengths": 1.88, "electronic_permittivity": 3.54, "refractive_index_at_589_nm": 1.93, "refractive_index_at_589_nm_by_polarisation": {"along b": 1.85, "at 20° from c": 1.85, "at 14° from a": 2.08}, "birefringence_at_long_wavelengths": 0.209, "birefringence_at_589_nm": 0.228, "abbe_number": 28, "onset_of_direct_absorption_at_1_per_μm_eV": 5.38, "onset_above_band_gap_eV": 0.38, "onset_of_direct_absorption_at_10_per_μm_eV": 5.62, "direct_absorption_at_589_nm_per_μm": 0, "efficiency_of_an_ideal_solar_cell_0.5_μm_thick_by_direct_absorption_percent": 0.0}, "ground_state": {"method": "r²SCAN+rVV10", "program": "dft", "energy_above_hull_meV_per_atom": 0, "magnetic_order": "none"}, "notes_on_the_results": {"notes": ["Every transition is moved up by 0.68 eV, which makes the least direct gap 5.22 eV, as in HSE06. The band gap in HSE06 is 5.00 eV, and without phonons nothing is absorbed between the two.", "The transition across r²SCAN+rVV10's least direct gap, at the zone-boundary point k = (1, 0, 0), is forbidden or nearly so: its Kane energy 2|p|²/m is under 0.01 eV. The first transition at that point whose mean Kane energy is 1 eV or more lies 0.59 eV higher.", "Some polarisation reaches 1 per μm at 5.35 eV, and at 5.49 eV all of them do, a spread of 0.14 eV. The first polarisation lies along b and the last along a, 90° apart.", "Up to 12 eV, the mean ε₂, smoothed by 0.1 eV, has peaks of 6.8 at 7.2 eV and 3.9 at 9.4 eV.", "Spin–orbit coupling, which is left out, narrows the least direct gap by 0.25 eV, and may move the onsets by as much."]}, "run_times": {"this_property": ["HSE06 single point with band energies (7 atoms, 30 k-points, bands at 6 k-points): 12 s on 16 vCPUs (AMD EPYC).", "r²SCAN+rVV10 single point with independent-particle optics (7 atoms, 96 k-points, 48-point k-mesh for the optics, 79 bands, k·p interpolation between the k-points): 40 s on 4 vCPUs (Intel Xeon).", "r²SCAN+rVV10 single point with independent-particle optics (7 atoms, 96 k-points, 1 k-point for the optics, 30 empty bands): 17 s on 4 vCPUs (AMD EPYC).", "Together these used 7.0 vCPU-minutes."]}}